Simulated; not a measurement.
{"formula": "CuGaAl4", "space_group": "I4_1/amd", "property": "electric field gradients and quadrupole couplings", "method": {"name": "r²SCAN", "program": "dft", "known_error": "In our tests on 74 crystals, 83 quadrupole couplings of various elements lay typically 10% from the measured ones, and within 25% four times in five, though small ones can be far off."}, "notes": ["The gradients are for atoms at rest. Vzz is the tensor's principal value of largest size. A coupling is the size of eQVzz/h, for the isotope's tabulated quadrupole moment Q (Stone, IAEA, INDC(NDS)-0833, 2021)."], "caution": "Some of these results are doubtful; see the notes after them.", "structure": {"origin_choice": 2, "cell": {"a": 5.921, "c": 11.663}, "sites": [["Cu", "4a", 0, 0.75, 0.125], ["Ga", "4b", 0, 0.25, 0.375], ["Al", "16f", 0.2328, 0, 0]], "relaxed_in": "r²SCAN", "starting_structure": "a calculated one from the Alexandria database"}, "values": {"sites": {"Cu": {"Vzz_1e21_V_per_m2": 0.16, "asymmetry": 0.0, "Vzz_axis": "along c", "isotope": "63Cu", "quadrupole_coupling_size_MHz": 0.86, "highest_NQR_line_MHz": 0.43}, "Ga": {"Vzz_1e21_V_per_m2": -0.17, "asymmetry": 0.0, "isotope": "69Ga", "quadrupole_coupling_size_MHz": 0.701, "highest_NQR_line_MHz": 0.351}, "Al": {"Vzz_1e21_V_per_m2": -1.36, "asymmetry": 0.9, "isotope": "27Al", "quadrupole_coupling_size_MHz": 4.81, "highest_NQR_line_MHz": 1.29}}}, "ground_state": {"method": "r²SCAN", "program": "dft", "energy_above_hull_meV_per_atom": 19, "magnetic_order": "none"}, "notes_on_the_results": {"notes": ["By Löwdin's projections, Cu's d orbitals hold 9.66 electrons, and dxy + dx²−y² − (dxz + dyz)/2 − dz² is +0.01, with z along the axis of Vzz. These counts move charge from anions to cations, so they compare only between sites with like neighbours, and to about 0.03 electron. A positive imbalance makes Vzz more positive, but uneven p orbitals, which aren't counted, often outweigh it.", "At Ga and Al, a coarser mesh of k-points may change the gradient by up to a quarter, or by 0.04 × 10²¹ V/m² where it is small.", "Where the asymmetry is near 1, Vzz's sign and axis say little.", "The remaining notes are on the crystal's structure and ground state.", "The crystal's relaxation began in space group Imma with 12 atoms in the primitive cell, and ended within 0.03 Å of the higher symmetry of space group I4_1/amd."]}, "run_times": {"this_property": ["r²SCAN single point with electric field gradients (12 atoms, 972 k-points): 9 s on 16 vCPUs (AMD EPYC).", "r²SCAN single point with electric field gradients (12 atoms, 432 k-points): 14 s on 4 vCPUs (AMD EPYC).", "r²SCAN single point (12 atoms, 432 k-points): 19 s on 4 vCPUs (AMD EPYC).", "Together these used 4.6 vCPU-minutes."]}}